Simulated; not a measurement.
{"formula": "Sr2PdSn6", "space_group": "P-3m1", "property": "plasma frequency and Fermi velocity", "method": {"name": "r²SCAN", "program": "The DFT code and BoltzTraP2 26.3.1", "known_error": "In our tests on 28 metals, its plasma frequencies missed the measured ones by 13% in the median and were mostly too high, most of all in the magnets Fe and FeSn, at 1.7 and 2.6 times the measured."}, "notes": ["BoltzTraP2 interpolated the bands from 712 irreducible k-points. The sums over the Fermi surface are at 300 K, without spin–orbit coupling. The plasma frequency is Drude's, unscreened. All electrons are taken to have one mean free path λ, which isn't calculated. Correlations that make electrons heavier are left out.", "The remaining notes are on the crystal's structure and ground state.", "r²SCAN puts grey tin, the reference for Sn, about 0.1 eV per atom too far below white tin, the metal (against the real difference in Mehl et al., arXiv:2010.07168). So a metal's formation energy can be about 0.1 eV too high for each Sn atom, as our fit to measured intermetallics also finds, with a wide scatter. That changes its energy above the hull only where elemental Sn is a competing phase."], "values": {"plasma_frequency_eV": 4.9, "rms_fermi_velocity_1e5_m_per_s": 8.27, "resistivity_times_mean_free_path_1e-16_ohm_m2": 18.1, "lowest_plasma_frequency_eV": 3.86, "highest_plasma_frequency_eV": 5.35, "resistivity_times_mean_free_path_along_best_axis_1e-16_ohm_m2": 15.4, "resistivity_times_mean_free_path_along_worst_axis_1e-16_ohm_m2": 28.1}, "structure": {"cell": {"a": 6.777, "c": 6.105}, "sites": [["Sr", "2d", "1/3", "2/3", 0.1634], ["Pd", "1a", 0, 0, 0], ["Sn", "6i", 0.1717, 0.8283, 0.6873]], "relaxed_in": "r²SCAN", "starting_structure": "a calculated one from the Alexandria database"}, "ground_state": {"method": "r²SCAN", "program": "dft", "energy_above_hull_meV_per_atom": 46, "magnetic_order": "none"}, "notes_on_the_results": {"notes": ["The plasma frequency is 5.35 eV in the ab plane and 3.86 along c, with a root mean square of 4.90. On their own k-mesh, these sums have 0.36 states per eV and atom at the Fermi level.", "The resistivity times λ is 15.4 × 10⁻¹⁶ Ω m² in the ab plane and 28.1 along c, with a harmonic mean of 18.1."]}, "run_times": {"this_property": ["r²SCAN single point with band energies (9 atoms, 180 k-points, bands at 51 k-points): 27 s on 4 vCPUs (AMD EPYC).", "r²SCAN single point with band energies, 6 runs (9 atoms, 180 k-points): from 11 s (bands at 119 k-points) to 21 s (bands at 712 k-points) on 16 vCPUs (AMD EPYC), summing to 91 s.", "BoltzTraP2, band interpolation and Boltzmann transport, 4 runs (9 atoms, 5 bands): from 6 s (51 irreducible k-points) to 15 s (712 irreducible k-points) on 4 vCPUs (Intel Xeon), summing to 44 s.", "Together these used 29 vCPU-minutes."]}}